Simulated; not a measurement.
{"formula": "BaMoF6", "space_group": "P-1", "property": "surface energy and band edges", "of": {"face": "(0 1 -1)", "termination": "F, with F at 0.37 Å, F at 1.13 Å and BaMo at 1.48 Å beneath it as cut"}, "method": {"name": "r²SCAN+U (U = 2.7 eV on Mo) on a slab, with HSE06 for the band edges that are marked so", "program": "dft", "known_error": "Magnets with a gap are untested, and on ten faces of other crystals ionisation energies were on average 0.8 eV too low in r²SCAN and 0.4 eV off in HSE06, and up to 1.7 and 1.1 too low. No slab in those tests had a U."}, "notes": ["The slab was started in the crystal's magnetic order, and no other was tried at the face.", "The band edges are the crystal's own, and leave out the face's states in the gap.", "The moments are sizes, for each element's outermost atoms, however deep those lie. Each is within a sphere whose radius is about 0.4 of its atom's shortest bond, so a change in that bond at the face changes the value by that alone.", "The cut breaks 12.9 Ba–F (2.82 Å) bonds per nm², for the two new faces together.", "In the slab's middle, the orbitals that have a U started from the crystal's own filling. Near its faces they went on from a thinner slab's, which had started from that too. The free atoms were slightly shaken. The outer ions' other fillings weren't searched, and one may lie lower.", "The slab is bare and stoichiometric. A learned potential (PET-OMat) chose its cut and starting positions, from which r²SCAN+U relaxed it, with its middle held. A reconstruction may have been missed.", "The remaining notes are on the crystal's structure and ground state.", "The gap in r²SCAN+U may be too narrow, but a U on Mo or W can also open a gap in a crystal that is really a metal.", "r²SCAN+U can choose the wrong magnetic order, or give one to a crystal that really has none.", "With a U, an order of the d orbitals can distort a crystal far more than it really does."], "caution": "Some of these results are doubtful; see the notes after them.", "values": {"surface_energy_J_per_m2": 0.25, "ionisation_energy_eV": 6.92, "electron_affinity_eV": 4.92, "ionisation_energy_hse06_eV": 6.93, "electron_affinity_hse06_eV": 4.69, "gap_at_face_eV": 1.83, "filled_surface_states_above_valence_top_eV": 0.17, "tensile_surface_stress_averaged_over_directions_N_per_m": 0.5, "outer_atoms_move_out_from_slab_middle_A": {"F": -0.04}, "moment_within_spheres_of_topmost_atoms_μB": {"Mo": 1.07}, "their_moment_within_spheres_in_the_crystal_μB": {"Mo": 1.1}}, "structure": {"cell": {"a": 4.779, "b": 4.976, "c": 5.019, "alpha": 96.97, "beta": 97.14, "gamma": 97.62}, "sites": [["Ba", "1a", 0, 0, 0], ["Mo", "1h", 0.5, 0.5, 0.5], ["F", "2i", 0.1662, 0.5687, 0.2698], ["F", "2i", 0.2682, 0.1707, 0.5674], ["F", "2i", 0.4355, 0.7395, 0.8339]], "relaxed_in": "r²SCAN+U (U = 2.7 eV on Mo)", "starting_structure": "a calculated one, made by putting other elements into a structure from the Materials Project or the Crystallography Open Database and relaxing it with the learned potential PET-OMat", "slab": {"atoms": 40, "thickness_A": 18.7, "surface_cell": {"a": 4.78, "b": 6.62, "gamma": 101.2}}}, "ground_state": {"method": "r²SCAN+U", "program": "dft", "energy_above_hull_meV_per_atom": 0, "magnetic_order": "ferromagnetic", "kind_of_order_is_decided_in_this_method": false}, "notes_on_the_results": {"notes": ["In HSE06 the crystal and the slab may have their open shells in different states, so its band edges are less sure.", "The remaining notes are on the crystal's structure and ground state.", "The crystal's relaxation began in space group R-3m with 8 atoms in the primitive cell, and didn't keep that symmetry.", "The magnetic order is undecided, since the lowest states are too close to rank with confidence.", "The gap depends on the order: in r²SCAN+U and on the same k-points, another state, with opposed spins and no net moment, has a gap that is 0.09 eV wider."]}, "run_times": {"this_property": ["The learned potential PET-OMat, first guess at the structure, which DFT may not use (8 atoms): 6 s on 4 vCPUs (AMD EPYC).", "The learned potential PET-OMat, screening and relaxations of candidate slabs, 3 runs (at most 96 atoms): from 45 s (1 face) to 7.3 min (20 faces) on 16 vCPUs (AMD EPYC), summing to 10 min.", "r²SCAN+U relaxation in a fixed cell, 9 runs (spin-polarised): from 13 s (8 atoms, 112 k-points, 6 steps) to 1.8 min (40 atoms, 12 k-points, cell with vacuum, 8 steps) on 16 vCPUs (AMD EPYC), summing to 9.5 min.", "r²SCAN+U single point, 6 runs (spin-polarised): from 15 s (8 atoms, 112 k-points) to 36 s (24 atoms, 6 k-points, cell with vacuum) on 4 vCPUs (AMD EPYC), summing to 2.5 min.", "r²SCAN+U single point, 6 runs (spin-polarised, cell with vacuum): from 26 s (24 atoms, 16 k-points) to 64 s (40 atoms, 20 k-points) on 16 vCPUs (AMD EPYC), summing to 4.2 min.", "r²SCAN+U single point with band energies, 3 runs (40 atoms, bands at 29 k-points, spin-polarised, cell with vacuum): from 1.8 min to 2.1 min (both of those: 20 k-points) on 16 vCPUs (AMD EPYC), summing to 5.9 min.", "r²SCAN+U single point with band energies (8 atoms, 60 k-points, bands at 1 k-point, spin-polarised): 9 s on 4 vCPUs (AMD EPYC).", "HSE06 single point with band energies, 2 runs (8 atoms, 60 k-points, bands at 3 k-points, spin-polarised): 26 s each on 16 vCPUs (AMD EPYC).", "PBEsol+U single point, 2 runs (8 atoms, 3×3×3 k-mesh, spin-polarised): 5 to 8 s each on 4 vCPUs (AMD EPYC).", "PBEsol+U search for the lowest filling of the orbitals (8 atoms, 3×3×3 k-mesh, spin-polarised, light settings): 27 s on 4 vCPUs (AMD EPYC).", "HSE06 single point, 3 runs (24 atoms, 6 k-points, spin-polarised, cell with vacuum): 8.0 to 12 min each on 16 vCPUs (AMD EPYC), summing to 31 min.", "Together these used 17 vCPU-hours.", "These runs were for 3 cuts of its faces together."]}}